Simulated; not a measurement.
{"material": "amorphous Sb₂₇As₁₈Se₅₅", "family": "infrared chalcogenide glasses", "design": {"base": "Se", "second": "Sb", "second_percent": 27, "third": "As", "third_percent": 18, "fourth": null, "fourth_percent": 0}, "nominal_atomic_percent": {"As": 18.0, "Sb": 27.0, "Se": 55.0}, "method": "A learned potential (a NEP) cooled 6 melts of about 100 atoms (starting temperature 1200 K) at 0.7 K/ps, under 0.3 GPa, and another, PET-MAD, annealed them. r²SCAN+rVV10 then relaxed each glass's atoms and volume at 0 K. The melts were cooled under a load, which was chosen to bring six trial glasses near their measured densities. So fast a quench leaves more disorder than a real glass has, and the composition may really crystallise or unmix. The cells were relaxed in r²SCAN+rVV10 at one k-point, without spin, first by VASP and then more tightly by our DFT code, which moved a cell's atoms by up to 1.24 Å. The density, the neighbours, the spectrum and HSE06's levels are our DFT code's, of the cells as it left them. The moduli, the formation energy and any dielectric constant are VASP's, of the cells as VASP had left them. A cell counts as relaxed if no force is over 0.15 eV/Å. A learned potential proposes how the ions follow a strain or a field, and directions in which it slides are pinned. That can leave one cell's modulus a fifth too high. The moduli are Voigt's averages, an upper bound. Neighbours are counted within 0.4 Å of the sum of their covalent radii but not across four-membered rings, and their means are over the atoms. The mean bond length averages each kind of bond's median. The formation energy is from the elements' crystals and molecules, whose runs had their own cutoff and k-meshes, with no correction. The electrons' responses are plain r²SCAN's. The spectrum is our DFT code's, of independent electrons on a 2×2×2 mesh, with the empty bands raised by HSE06's shift. Tauc's line is fitted where α is 100,000 to 400,000 per cm. The index is at 1550 nm, from that spectrum alone. The index leaves out the defects' absorption, below the Tauc gap or under 0.25 eV in r²SCAN. From that cut up to the foot of the range of Tauc's fit, or to 0.2 eV above the cut if that is higher, ε₂ is capped by a curve of Tauc's form, (1 − cut/E)², which is scaled to meet the spectrum there, so that ε₂ falls to zero with no step. That shape is a choice. The index's standard error holds the cut and the cap still. A nearly gapless cell's index can be a fifth from the others'. The gap between a cell's HSE06 levels is left out where its gap at Γ in r²SCAN+rVV10 is under 0.25 eV, as such a cell may have a lower state with spin. In plain r²SCAN the mean gap of the cells whose HSE06 gaps are given is 0.82 eV at Γ, but 0.73 eV on the spectrum's mesh, so a gap at Γ can overstate a cell's band gap.", "check_against_measurements": {"summary": "Against measurements on chalcogenide films and glasses, this method's mean error, and its root-mean-square error in a change, were: density 3% low and 4% (32 cases, and 1 with no value); Young's modulus 14% low and 20% (32 cases); index 7% high and 11% (18 cases); dielectric constant κ 4% high and 24% (8 cases, and 2 with no value); Tauc gap 22% low and 29% (27 cases). Over amorphous materials of all sorts, they were 1% high and 2% for 50 bond lengths, and 1% high and 13% for 53 coordination numbers. Between like materials the Tauc gap did no better than predicting no change. There were too few cases to judge dielectric constant κ. No formation energy or thermal conductivity was compared. The check didn't have the cap on the spectrum, or our DFT code's relaxation, spectra and levels, so the errors with those are untested.", "properties": {"density": {"bar": "met", "least_change_taken_as_resolved": "10%"}, "Young's modulus": {"bar": "missed, with an error in a change of 20%, against a bar of 13% and 44% for predicting no change", "least_change_taken_as_resolved": "22%"}, "refractive index": {"bar": "missed, with an error in a change of 11%, against a bar of 3.5% and 22% for predicting no change", "least_change_taken_as_resolved": "13%"}, "mean bond length": {"bar": "missed, with an error in a change of 2.7% among films, against a bar of 2% and 22% for predicting no change", "least_change_taken_as_resolved": "4%"}, "mean coordination number": {"bar": "missed, with an error in a change of 13% (15% among films), against a bar of 10% and 69% for predicting no change", "least_change_taken_as_resolved": "17%"}}, "failed": {"Tauc gap, between like materials": "an error in a change of 29%, against a bar of 9% and 24% for predicting no change"}}, "density_g_per_cm3": {"mean": 5.035, "standard_error": 0.039, "cells": 6}, "youngs_modulus_gpa": null, "refractive_index": {"mean": 3.24, "standard_error": 0.027, "cells": 6}, "static_dielectric_constant": {"mean": 22.221, "standard_error": 1.75, "cells": 3}, "tauc_gap_ev": {"mean": 1.311, "standard_error": 0.024, "cells": 6}, "mean_coordination": {"mean": 2.527, "standard_error": 0.02, "cells": 6}, "mean_bond_length_angstrom": {"mean": 2.575, "standard_error": 0.003, "cells": 6}, "formation_energy_ev_per_atom": {"mean": -0.121, "standard_error": 0.001, "cells": 6}, "reuss_lower_bound_on_youngs_modulus_gpa": null, "neighbours": {"As": {"As": {"number": 1.019, "median_distance_angstrom": 2.51}, "Sb": {"number": 0.194, "median_distance_angstrom": 2.722}, "Se": {"number": 1.806, "median_distance_angstrom": 2.425}}, "Sb": {"As": {"number": 0.13, "median_distance_angstrom": 2.722}, "Se": {"number": 3.0, "median_distance_angstrom": 2.635}}, "Se": {"As": {"number": 0.591, "median_distance_angstrom": 2.425}, "Sb": {"number": 1.473, "median_distance_angstrom": 2.635}}}, "spectrum": {"note": "Near and below the gap it includes the defect states that so fast a quench leaves. There one cell's transition can dominate, and so coarse a mesh can exaggerate it.", "photon_energy_ev": [0.3, 0.8, 1.3, 1.8, 2.3, 2.8, 3.3, 3.8, 4.3], "epsilon_2": [0.0, 1.331, 0.866, 2.993, 7.317, 10.971, 12.694, 13.232, 12.645]}, "each_cells_hse06_gap_between_levels_at_gamma_ev": [null, 1.179, 1.225, 1.286, 0.729, 1.296], "hse06_shift_of_the_spectrum_ev": 0.372, "each_cells_refractive_index": [3.266, 3.29, 3.243, 3.126, 3.2, 3.311], "notes_on_the_results": {"why_null": "Values of youngs_modulus_gpa and reuss_lower_bound_on_youngs_modulus_gpa that aren't known to be sound are left out.", "remarks": ["Cell 1 gave no response to a field. As VASP had left it, its gap in r²SCAN is under 0.25 eV, which is too narrow for a finite field.", "HSE06's highest filled and lowest empty levels at Γ may be a defect's.", "HSE06's shift is how much further apart it puts the six levels on each side of the gap, on average, than r²SCAN does.", "Tauc's line is fitted to the cells' mean r²SCAN spectrum of independent electrons, raised by HSE06's shift, where α is 100,000 to 400,000 cm⁻¹.", "The cells that have a spectrum have a mean density of 5.035 g/cm³.", "The index depends on the place and the shape of its cut. With a linear ramp from 0.2 eV below the cut to 0.2 eV above it, in place of the cap, it would be 3.262."]}, "run_times": ["melt and quench on a learned NEP in LAMMPS, and an anneal on PET-MAD-S 1.6, 6 runs (98 to 102 atoms): 990 to 1,109 s each on 4 vCPUs (AMD EPYC).", "r²SCAN+rVV10 relaxation in our DFT code, 6 runs (98 to 102 atoms): 72 to 207 s each on 8 vCPUs (AMD EPYC).", "r²SCAN optical spectrum and HSE06 levels in our DFT code, 6 runs (98 to 102 atoms): 114 to 248 s each on 16 vCPUs (AMD EPYC, Intel Xeon)."]}